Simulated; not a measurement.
{"series": "infrared bands: recombinative desorption, as the site changes (reaction: H* + H* → H₂(g); crystal: Si; face: (001)-2×1; cover of the other sites: none; site's atoms: Ge and Ge)", "what_changes": "the site", "about": "These values are gathered from the members' own records, and the series may have further members that aren't given here. A pair of members is compared in the methods that have both. The methods disagree on it if two put it in opposite orders, each by more than any stated margin, and it's otherwise too close to tell if one is within that margin. Signs are counted likewise. A percentage is null where the mean size is within the margin. Agreement between methods doesn't show that they're right.", "quantities": [{"quantity": "the harmonic wavenumber of the mean A–H stretch of AH, before the step, in cm⁻¹", "methods_and_checks": ["Plane-wave PAW DFT on slabs in VASP 6.6.1, with each method's force constants at its own minimum, for the atoms around the named group alone. In the quantity's name, M stands for an added group's central atom, A for one of the face's own atoms other than C, N, O or a chalcogen, and Hal for a halogen. A mean is over r²SCAN+rVV10's modes of that motion, by our code's assignment, whatever their phase or intensity, so neither it nor a highest mode need be where a member's band peaks. The other methods' modes are matched to those. Anharmonicity, which these values lack, lowers a stretch of H by about 4%, or more if it's hydrogen-bonded. Against 31 measured bands of groups on semiconductors, r²SCAN+rVV10's wavenumbers (with anharmonicity for stretches of H, and otherwise harmonic) are a median 0.6% off, or 12 cm⁻¹, with 12 too high. 30 are within 6%, and the worst is 7% off. Of 23 differences of 20 cm⁻¹ or more between like bands, 23 have the right sign, and their median error is 30%. That passed our marks, which were a median of 2.5%, nine in ten within 6%, four signs in five, and differences to 50%."], "members": [{"member": "at neighbouring atoms of two dimers in one row (Ge–H and Ge–H)", "note": "Here it's the mean Ge–H stretch of GeH on three Si.", "r²SCAN+rVV10": 2074.0, "rev-vdW-DF2": 1981.0, "PBEsol": 2009.0}, {"member": "at the two atoms of one dimer (Ge–H and Ge–H)", "note": "Here it's the mean Ge–H stretch of GeH on Ge and two Si.", "r²SCAN+rVV10": 2078.0, "rev-vdW-DF2": 1985.0, "PBEsol": 2014.0}], "agreement": {"margin": 10.0, "all methods": {"on_each_member's_sign": {"agree": 2, "disagree": 0}, "on_each_pair's_order": {"agree": 0, "disagree": 0, "too_close_to_tell": 1}}, "rev-vdW-DF2 against r²SCAN+rVV10": {"on_each_member's_sign": {"agree": 2, "disagree": 0}, "on_each_pair's_order": {"agree": 0, "disagree": 0, "too_close_to_tell": 1}, "mean_difference": -93.0, "mean_absolute_difference_as_percent_of_the_mean_size": 4.5, "mean_absolute_difference_in_changes_between_members_as_percent_of_their_mean_size": null}, "PBEsol against r²SCAN+rVV10": {"on_each_member's_sign": {"agree": 2, "disagree": 0}, "on_each_pair's_order": {"agree": 0, "disagree": 0, "too_close_to_tell": 1}, "mean_difference": -64.5, "mean_absolute_difference_as_percent_of_the_mean_size": 3.1, "mean_absolute_difference_in_changes_between_members_as_percent_of_their_mean_size": null}}}]}